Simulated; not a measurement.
{"formula": "Ba6RhN", "space_group": "C2/m", "property": "relaxed structure and formation energy", "method": {"name": "r²SCAN+rVV10", "program": "dft", "known_error": "On layered crystals in our tests, it missed measured formation enthalpies by 0.08 eV per atom and volumes by 1.9% on average. Its competing phases and elements may have used any of our builds. Put on one zero, their energies agreed within 0.13 meV per atom in nine of ten, but about one magnetic run in fifty ended in another state."}, "notes": ["A learned potential took the relaxation's first steps, and DFT finished it. No distortion of lower symmetry was looked for, except any that an order of spins or orbitals brings, so the crystal may be unstable against one.", "In our tests the cohesive energies of 22 transition metals missed by 0.4 eV per atom on average, and a compound carries its elements' errors in proportion.", "The states at the Fermi level are averaged over about 0.1 eV.", "A label such as Ba1 counts that element's sites, in the structure's order.", "The formation energy is relative to bcc Ba, fcc Rh and N₂ molecules."], "values": {"formation_energy_eV_per_atom": -0.292, "cohesive_energy_eV_per_atom": 3.29, "band_gap_eV": 0.0, "states_at_fermi_level_per_eV_per_atom": 0.54, "unenhanced_sommerfeld_coefficient_mJ_per_K2_per_mol_of_atoms": 1.28, "density_g_per_cm3": 4.47, "volume_Å3_per_atom": 43.69, "magnetic_order": "antiferromagnetic", "kind_of_order_is_decided_in_this_method": false, "net_moment_μB_per_formula_unit": 0.0, "dimensions_of_bonding": 2, "is_polar": false, "nearest_neighbours_Å": {"Ba–N": 2.76, "Ba–Rh": 2.96}, "neighbours": {"Ba1": "1 N at 2.81 Å and 1 Rh at 3.28 Å (N–Ba–Rh 178°)", "Ba2": "1 N at 2.76 Å and 1 Rh at 2.96 Å (N–Ba–Rh 96°)", "Rh": "6 Ba (4 at 2.96 and 2 at 3.28 Å) [octahedron, uneven bonds, angles 80 to 100°]", "N": "6 Ba (4 at 2.76 and 2 at 2.81 Å) [NBa₆ octahedron]"}, "shortest_distances_of_other_pairs_Å": {"Ba–Ba": 3.83}, "energy_above_hull_meV_per_atom": null}, "structure": {"cell": {"a": 7.429, "b": 13.516, "c": 7.417, "beta": 110.16}, "sites": [["Ba", "4i", 0.2632, 0, 0.724], ["Ba", "8j", 0.2274, 0.3583, 0.7402], ["Rh", "2a", 0, 0, 0], ["N", "2d", 0, 0.5, 0.5]], "relaxed_in": "r²SCAN+rVV10", "before_relaxation": {"source": "a calculated one from the Alexandria database", "space_group": "C2/m", "cell": {"a": 7.579, "b": 13.598, "c": 7.539, "beta": 109.41}, "sites": [["Ba", "4i", 0.2587, 0, 0.7291], ["Ba", "8j", 0.2258, 0.3575, 0.737], ["Rh", "2a", 0, 0, 0], ["N", "2d", 0, 0.5, 0.5]]}}, "notes_on_the_results": {"notes": ["The energy above the hull has no value, since the competing phases weren't searched for spins that no one atom holds, which could lower them too. Nor were the elements, so the formation energy may be too low. The crystal's state without spin lies at least 73 meV per atom above the hull, by our list of measured and predicted phases in the same method, and perhaps much more.", "The strongest bonds, judged by their lengths, form layers, and the shortest contact between those is Ba–Ba at 4.71 Å.", "The magnetic order is undecided, since the lowest states are too close to rank with confidence. The spin density's absolute value adds up to 2.34 μB per formula unit, and the moments within atomic spheres, without their signs, to 0.07. Before it's relaxed, this state lies 15.8 meV per atom below the one without spin. DFT often gives a metal weak moments that the real one lacks, so this one's may not be real.", "The lowest ferrimagnetic state lies 0.8 meV per atom above this one, with the full k-points and before either is relaxed."]}, "run_times": {"relaxation_and_ground_state": ["The learned potential PET-MAD, first guess at the structure, which DFT may not use (8 atoms): 15 s on 4 vCPUs (AMD EPYC).", "r²SCAN+rVV10 single point, 2 runs (8 atoms): 15 s (108 k-points, light settings) and 29 s (3×3×3 k-mesh, spin-polarised) on 4 vCPUs (AMD EPYC).", "r²SCAN+rVV10 single point (8 atoms, 108 k-points, spin-polarised, light settings): 15 s on 16 vCPUs (AMD EPYC).", "r²SCAN+rVV10 relaxation, 2 runs (8 atoms, 5 steps): 24 s (288 k-points) and 32 s (5×5×5 k-mesh, spin-polarised) on 16 vCPUs (AMD EPYC).", "r²SCAN+rVV10 single point, 19 runs: from 23 s (8 atoms, 48 k-points, light settings) to 6.5 min (8 atoms, 288 k-points, spin-polarised) on 4 vCPUs (Intel Xeon), summing to 43 min.", "r²SCAN+rVV10 relaxation (16 atoms, 144 k-points, spin-polarised, 4 steps): 2.8 min on 16 vCPUs (Intel Xeon).", "r²SCAN+rVV10 single point with band energies (16 atoms, 144 k-points, bands at 124 k-points, spin-polarised): 3.5 min on 16 vCPUs (Intel Xeon).", "Together these used 4.9 vCPU-hours."]}}